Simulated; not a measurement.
{"formula": "Ta3W2Fe", "space_group": "P4/mmm", "property": "orbital make-up of the electronic states", "method": {"name": "r²SCAN, with Löwdin's projections of the states", "program": "our DFT code", "known_error": "In our tests on 61 crystals, our DFT code and VASP agreed within 0.05 eV on a centre and 1 point on a share nine times in ten, but another choice of orbitals often changes a share by 10 to 60% of itself, and typically moves a centre by 0.1 eV, or by 0.3 for an early metal's d and 0.7 for a metal's p."}, "notes": ["Our DFT code projects the states on free atoms' orbitals, made orthogonal by Löwdin's method, and our own script averages over energy, so counts and shares are approximate.", "A shell's centre is the mean energy of the middle 80% of its filled states, over all its element's atoms, and its marks are the means around their 10% and 90% points. Its count includes its share of the bonds, so a formally empty shell has one too.", "Energies are from the Fermi level, and states are counted down to −12 eV, or −17 for Ta 5d and W 5d. A shell may have gaps between its marks, so its centre is a mean and needn't be a level. Weight in a distant band can pull a mark far out, and the centre too.", "Densities of states are of both spins, and are converged to about 5%, except beside narrow peaks and in dips. Those at the Fermi level are averaged over about 0.1 eV, so beside a steep edge they take in its tail.", "The rest of the states lies in shells that aren't named, such as most elements' outer s, or in no orbital, as between the atoms. Most metals' empty p shells aren't projected on, so their neighbours' counts and shares take in part of that weight.", "These states are calculated without spin–orbit coupling, which would split Ta 5d and W 5d.", "The remaining notes are on the crystal's structure and ground state.", "r²SCAN puts the magnetic metals Cr, Fe and Co too low in energy beside many of their compounds, so one that has been made can seem unstable, most of all where that element is among its competing phases.", "r²SCAN can give a metal moments that are too large, or that the real one lacks, and can choose the wrong order."], "values": {"filled_shells": {"Ta 5d": {"electrons_per_atom": 4.0, "centre_eV": -2.43, "lower_mark_eV": -4.6, "upper_mark_eV": -0.7}, "W 5d": {"electrons_per_atom": 5.0, "centre_eV": -2.24, "lower_mark_eV": -4.4, "upper_mark_eV": -0.6}, "Fe 3d": {"electrons_per_atom": 6.8, "centre_eV": -2.16, "lower_mark_eV": -3.8, "upper_mark_eV": -0.8}}, "states_at_the_fermi_level_per_eV_per_atom": 0.51, "mean_states_per_eV_per_atom_in_ranges_from_the_fermi_level": {"−1.5 to 0 eV": 1.12, "−0.3 to 0 eV": 0.6, "0 to 0.3 eV": 0.61, "0 to 1.5 eV": 0.52}, "shares_at_the_fermi_level_percent": {"Ta 5d": 35, "W 5d": 31, "Fe 3d": 15, "the rest": 18}, "states_at_the_fermi_level_per_eV_per_atom_of_its_element": {"Ta 5d": 0.36, "W 5d": 0.48, "Fe 3d": 0.47}}, "structure": {"cell": {"a": 3.191, "c": 9.474}, "sites": [["Ta", "1a", 0, 0, 0], ["Ta", "2g", 0, 0, 0.3417], ["W", "2h", 0.5, 0.5, 0.1722], ["Fe", "1d", 0.5, 0.5, 0.5]], "relaxed_in": "r²SCAN", "starting_structure": "a calculated one from the Alexandria database"}, "ground_state": {"method": "r²SCAN", "program": "our DFT code", "energy_above_hull_meV_per_atom": 39, "magnetic_order": "antiferromagnetic"}, "notes_on_the_results": {"notes": ["Within 1.5 eV of the Fermi level the density of states, per eV and atom and averaged over about 0.1 eV, is highest (1.52) at −1.05 eV. It stays above half of that from −2.93 to −0.38 eV, which reaches beyond those 1.5 eV. Within 1.5 eV of the Fermi level it is lowest (0.25) at +0.95 eV."]}, "run_times": {"this_property": ["Our DFT code, r²SCAN single point with density of states (12 atoms, 363 k-points, 1,764-point k-mesh for the density of states, spin-polarised): 71 s on 16 vCPUs (Intel Xeon)."]}}